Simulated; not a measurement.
{"formula": "IrPt2Zn4", "space_group": "Cmmm", "property": "Bader charges", "method": {"name": "r²SCAN, with Bader's analysis of the density", "program": "our DFT code", "known_error": "In our tests on over 100 crystals, our DFT code's and VASP's mean charges of an element differed by 0.01 e in the median, and by about 0.3 e at most, in perchlorates, where our DFT code's match a calculation with all the electrons."}, "notes": ["A Bader charge is not an oxidation state: in a salt it's usually smaller, and in an alloy it also counts how the atoms share the space.", "Our own script averages the atoms' charges, and gives any maximum of the density on a bond between two like atoms of a non-metal or metalloid to those atoms.", "Electrons between the atoms, as in an electride, count as an atom's unless the density has a maximum there.", "The values leave out spin–orbit coupling."], "structure": {"cell": {"a": 5.81, "b": 8.547, "c": 4.286}, "sites": [["Ir", "2a", 0, 0, 0], ["Pt", "4j", 0, 0.2366, 0.5], ["Zn", "4e", 0.25, 0.25, 0], ["Zn", "4h", 0.2755, 0, 0.5]], "relaxed_in": "r²SCAN", "starting_structure": "a calculated one from the Alexandria database"}, "values": {"mean_charges_e": {"Ir": -0.77, "Pt": -0.79, "Zn": 0.58}, "mean_basin_volumes_Å3": {"Ir": 20.4, "Pt": 19.2, "Zn": 11.9}}, "ground_state": {"method": "r²SCAN", "program": "our DFT code", "energy_above_hull_meV_per_atom": 89, "magnetic_order": "none"}, "run_times": {"this_property": ["Our DFT code, r²SCAN single point with Bader charges (7 atoms, 768 k-points): 44 s on 4 vCPUs (Intel Xeon)."]}}